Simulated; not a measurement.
{"formula": "NiPt6Zn5", "space_group": "Immm", "property": "relaxed structure and formation energy", "method": {"name": "r²SCAN", "program": "our DFT code", "known_error": "On magnetic metals in our tests, it missed measured formation enthalpies by 0.08 eV per atom and volumes by 2% on average. Its competing phases and elements may have used any of our builds. Put on one zero, their energies agreed within 0.13 meV per atom in nine of ten, but about one magnetic run in fifty ended in another state."}, "notes": ["A learned potential took the relaxation's first steps, and DFT finished it. No distortion of lower symmetry was looked for, except any that an order of spins or orbitals brings, so the crystal may be unstable against one.", "The values with spin–orbit coupling rest on a further run, with no atom moved and the spins started along c. All the others leave it out. In our tests on six compounds, our DFT code and VASP differed by 0.01 eV per atom on average in the coupling's effect on the formation energy.", "The hull is built from a list of measured and predicted phases of these elements, in the same method. Most of those were relaxed by a learned potential and then loosely by DFT, which in a few left the potential's cell as it was.", "In our tests the cohesive energies of 22 transition metals missed by 0.4 eV per atom on average, and a compound carries its elements' errors in proportion.", "The states at the Fermi level are averaged over about 0.1 eV.", "A label such as Pt1 counts that element's sites, in the structure's order.", "The formation energy is relative to ferromagnetic fcc Ni, fcc Pt and hcp Zn.", "Our list of phases has no other structure of this formula, so none was compared.", "A non-collinear magnetic order, of which none was calculated, may be lower.", "r²SCAN can give a metal moments that are too large, or that the real one lacks, and can choose the wrong order."], "caution": "Some of these results are doubtful; see the notes after them.", "values": {"formation_energy_eV_per_atom": -0.543, "energy_above_hull_meV_per_atom": 6, "cohesive_energy_eV_per_atom": 4.38, "band_gap_eV": 0.0, "states_at_fermi_level_per_eV_per_atom": 0.33, "unenhanced_sommerfeld_coefficient_mJ_per_K2_per_mol_of_atoms": 0.78, "density_g_per_cm3": 15.39, "volume_Å3_per_atom": 13.99, "magnetic_order": "antiferromagnetic", "kind_of_order_is_decided_in_this_method": false, "net_moment_μB_per_formula_unit": 0.0, "formation_energy_with_spin_orbit_eV_per_atom": -0.513, "band_gap_with_spin_orbit_eV": 0.0, "states_at_fermi_level_with_spin_orbit_per_eV_per_atom": 0.35, "dimensions_of_bonding": 3, "is_polar": false, "nearest_neighbours_Å": {"Pt–Zn": 2.61, "Ni–Pt": 2.65}, "neighbours": {"Ni": "8 Pt at 2.65 Å and 4 Zn at 2.80 Å [cuboctahedron]", "Pt1": "6 Zn (2 at 2.61, 2 at 2.65 and 2 at 2.66 Å), 2 Ni at 2.65 Å and 4 Pt at 2.83 Å [cuboctahedron]", "Pt2": "1 Ni at 2.65 Å, 7 Zn (2 at 2.65, 4 at 2.66 and 1 at 2.70 Å) and 4 Pt (2 at 2.83 and 2 at 2.84 Å) [cuboctahedron]", "Zn1": "8 Pt at 2.66 Å and 4 Zn at 2.83 Å [cuboctahedron]", "Zn2": "8 Pt (2 at 2.65 and 6 at 2.66 Å) and 4 Zn (2 at 2.83 and 2 at 2.87 Å) [cuboctahedron]", "Zn3": "8 Pt (2 at 2.61, 4 at 2.65 and 2 at 2.70 Å), 2 Ni at 2.80 Å and 2 Zn at 2.87 Å [cuboctahedron]"}, "lowest_mixture_of_other_formulas": [{"formula": "PtZn", "space_group": "P4/mmm", "share_of_atoms": 0.833, "formation_energy_eV_per_atom": -0.632, "structure_is_from": "the Materials Project"}, {"formula": "NiPt", "space_group": "P4/mmm", "share_of_atoms": 0.167, "formation_energy_eV_per_atom": -0.132, "structure_is_from": "the Materials Project"}], "energy_above_that_mixture_meV_per_atom": 6}, "structure": {"cell": {"a": 4.009, "b": 6.98, "c": 11.996}, "sites": [["Ni", "2a", 0, 0, 0], ["Pt", "4h", 0, 0.2508, 0.5], ["Pt", "8l", 0, 0.2492, 0.1664], ["Zn", "2d", 0.5, 0, 0.5], ["Zn", "4i", 0, 0, 0.3336], ["Zn", "4j", 0.5, 0, 0.1627]], "relaxed_in": "r²SCAN", "before_relaxation": {"source": "a calculated one from the Alexandria database", "space_group": "Immm", "cell": {"a": 4.037, "b": 7.107, "c": 12.081}, "sites": [["Ni", "2a", 0, 0, 0], ["Pt", "4h", 0, 0.25, 0.5], ["Pt", "8l", 0, 0.2501, 0.166], ["Zn", "2d", 0.5, 0, 0.5], ["Zn", "4i", 0, 0, 0.3327], ["Zn", "4j", 0.5, 0, 0.1616]]}}, "notes_on_the_results": {"notes": ["The relaxed crystal is itself among the listed phases, one from Alexandria.", "The magnetic order is undecided, since the lowest states are too close to rank with confidence."]}, "run_times": {"relaxation_and_ground_state": ["The learned potential PET-OMat, first guess at the structure, which DFT may not use (12 atoms): 10 s on 4 vCPUs (AMD EPYC).", "Our DFT code, r²SCAN single point, 4 runs (12 atoms): from 11 s (192 k-points, light settings) to 22 s (240 k-points, spin-polarised, light settings) on 4 vCPUs (AMD EPYC), summing to 67 s.", "Our DFT code, r²SCAN single point, 9 runs (spin-polarised): from 13 s (12 atoms, 288 k-points, light settings) to 73 s (24 atoms, 144 k-points, light settings) on 16 vCPUs, summing to 5.1 min.", "Our DFT code, r²SCAN relaxation, 3 runs (spin-polarised): from 16 s (12 atoms, 243 k-points, 5 steps) to 93 s (24 atoms, 288 k-points, 4 steps) on 16 vCPUs (AMD EPYC), summing to 2.4 min.", "Our DFT code, r²SCAN single point with band energies (24 atoms, 288 k-points, bands at 215 k-points, spin-polarised): 2.7 min on 16 vCPUs (AMD EPYC).", "Our DFT code, r²SCAN single point with density of states (24 atoms, 60 k-points, 480-point k-mesh for the density of states, spin-polarised): 62 s on 16 vCPUs (AMD EPYC).", "Our DFT code, r²SCAN+SOC single point with density of states (24 atoms, 60 k-points, 480-point k-mesh for the density of states): 4.5 min on 16 vCPUs (AMD EPYC).", "Together these used 4.3 vCPU-hours."]}}